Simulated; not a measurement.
{"formula": "Ba2AuGaTe5", "space_group": "Cmc2_1", "property": "plasma frequency and Fermi velocity", "method": {"name": "r²SCAN+rVV10", "program": "The DFT code and BoltzTraP2 26.3.1", "known_error": "In our tests on 28 metals, its plasma frequencies missed the measured ones by 13% in the median and were mostly too high, most of all in the magnets Fe and FeSn, at 1.7 and 2.6 times the measured."}, "notes": ["BoltzTraP2 interpolated the bands from 8724 irreducible k-points. The sums over the Fermi surface are at 300 K, without spin–orbit coupling. The plasma frequency is Drude's, unscreened. All electrons are taken to have one mean free path λ, which isn't calculated. Correlations that make electrons heavier are left out."], "caution": "Some of these results are doubtful; see the notes after them.", "values": {"plasma_frequency_eV": 0.63, "rms_fermi_velocity_1e5_m_per_s": 2.02, "resistivity_times_mean_free_path_1e-16_ohm_m2": 306, "lowest_plasma_frequency_eV": 0.16, "highest_plasma_frequency_eV": 1.01, "resistivity_times_mean_free_path_along_best_axis_1e-16_ohm_m2": 129, "resistivity_times_mean_free_path_along_worst_axis_1e-16_ohm_m2": null}, "structure": {"cell": {"a": 4.386, "b": 22.654, "c": 12.245}, "sites": [["Ba", "4a", 0, 0.054, 0], ["Ba", "4a", 0, 0.1763, 0.3694], ["Au", "4a", 0, 0.1933, 0.7911], ["Ga", "4a", 0, 0.4094, 0.1315], ["Te", "4a", 0, 0.0422, 0.7211], ["Te", "4a", 0, 0.293, 0.1456], ["Te", "4a", 0, 0.3244, 0.4378], ["Te", "4a", 0, 0.3678, 0.6642], ["Te", "4a", 0, 0.4393, 0.9256]], "relaxed_in": "r²SCAN+rVV10", "starting_structure": "a calculated one from the Alexandria database"}, "ground_state": {"method": "r²SCAN+rVV10", "program": "dft", "energy_above_hull_meV_per_atom": 105, "magnetic_order": "none"}, "notes_on_the_results": {"notes": ["The plasma frequency is 1.01 eV along a, 0.35 along c and 0.16 along b, with a root mean square of 0.63. On their own k-mesh, these sums have 0.12 states per eV and atom at the Fermi level.", "The resistivity times λ is 129 × 10⁻¹⁶ Ω m² along a, 661 along c and 1800 along b, with a harmonic mean of 306. A product of over 999 isn't given as a value, since it is only rough, and the k-mesh's noise can make it far too low.", "A plasma frequency under 0.2 eV may be mostly the k-mesh's noise.", "In this method it has few carriers, whose number rests on a slight overlap of the bands, so these figures are only rough.", "The remaining notes are on the crystal's structure and ground state.", "The crystal's relaxation moved far from the starting structure.", "The ground state's bands, in r²SCAN+rVV10, touch or overlap only slightly, and that functional can close a real gap."]}, "run_times": {"this_property": ["r²SCAN+rVV10 single point with band energies, 23 runs (18 atoms, 80 k-points): from 28 s (bands at 34 k-points) to 14 min (bands at 1,091 k-points) on 16 vCPUs, summing to 90 min.", "BoltzTraP2, band interpolation and Boltzmann transport, 5 runs (18 atoms): from 2 s (5 bands, 34 irreducible k-points) to 8 s (6 bands, 1,134 irreducible k-points) on 4 vCPUs (AMD EPYC), summing to 17 s.", "BoltzTraP2, band interpolation and Boltzmann transport, 2 runs (18 atoms, 6 bands): 33 s (3,176 irreducible k-points) and 3.9 min (8,724 irreducible k-points) on 32 vCPUs.", "Together these used 26 vCPU-hours."]}}